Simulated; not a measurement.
{"formula": "SrCoRhO6", "space_group": "P1", "property": "piezoelectric response", "method": {"name": "r²SCAN+U (U = 2.3 eV on Co), from the Berry phases and stresses of strained cells, the Born charges and the vibrations at Γ, at 0 K, with those charges from Berry phases, and with the electronic permittivity in HSE06, in its magnetic order", "program": "dft", "known_error": "In our tests of r²SCAN on three crystals like wurtzite, d₃₃ was 2 to 20% from the measured one, and a soft crystal's coefficients, or those whose electrons' and atoms' parts largely cancel, can be much further off; none of those tests was on a magnet."}, "notes": ["Perturbation theory here doesn't take r²SCAN with spin, so the electronic permittivity, on which k² and g rest in part, is HSE06's. In our tests HSE06's electronic permittivity was 5% below the measured one in MnO, and 7 to 25% below PBEsol+U's in four oxides.", "The coefficients are the independent ones of one domain, in Voigt's notation, with x along a and y in the plane of a and b. e is for a held strain, and d for a free crystal. Both change sign in the inverted crystal.", "The remaining notes are on the crystal's structure and ground state.", "The crystal's structure is within 0.1 Å of space group P312.", "r²SCAN+U can choose the wrong magnetic order, or give one to a crystal that really has none.", "With a U, an order of the d orbitals can distort a crystal far more than it really does."], "caution": "The crystal's structure or ground state is in some doubt; see the notes after the results.", "values": {"largest_longitudinal_e_C_per_m2": 0.21, "largest_longitudinal_d_pC_per_N": 2.5, "largest_shear_d_pC_per_N": 9.0, "size_of_hydrostatic_d_pC_per_N": 1.4, "largest_longitudinal_g_mV_m_per_N": 13.7, "largest_thickness_coupling_k2_percent": 0.1, "largest_shear_thickness_coupling_k2_percent": 1.1, "largest_clamped_film_e31f_C_per_m2": 0.59, "largest_harvesting_figure_GPa": 1.9, "e_C_per_m2": {"e11": 0.15, "e12": -0.25, "e13": -0.16, "e14": -0.23, "e15": -0.03, "e16": 0.16, "e21": -0.01, "e22": -0.12, "e23": -0.05, "e24": 0.01, "e25": 0.2, "e26": 0.08, "e31": 0.21, "e32": -0.17, "e33": 0.07, "e34": 0.02, "e35": 0.0, "e36": -0.08}, "d_pC_per_N": {"d11": 2.5, "d12": -2.2, "d13": -1.4, "d14": -5.0, "d15": -2.7, "d16": 0.8, "d21": -0.6, "d22": 0.3, "d23": -0.3, "d24": 0.9, "d25": 5.3, "d26": 1.8, "d31": 2.3, "d32": -2.4, "d33": 0.7, "d34": -0.3, "d35": -2.1, "d36": -1.8}}, "structure": {"cell": {"a": 4.968, "b": 5, "c": 5.41, "alpha": 89.95, "beta": 89.7, "gamma": 60.62}, "sites": [["Sr", "1a", 0, 0, 0], ["Co", "1a", 0.3296, 0.3277, 0.5007], ["Rh", "1a", 0.6657, 0.668, 0.5013], ["O", "1a", 0.0058, 0.6203, 0.3051], ["O", "1a", 0.0125, 0.3715, 0.6956], ["O", "1a", 0.3682, 0.0161, 0.3084], ["O", "1a", 0.3686, 0.6195, 0.6917], ["O", "1a", 0.6184, 0.0045, 0.6989], ["O", "1a", 0.6242, 0.3675, 0.3116]], "relaxed_in": "r²SCAN+U (U = 2.3 eV on Co)", "starting_structure": "a calculated one from the Alexandria database"}, "ground_state": {"method": "r²SCAN+U", "program": "dft", "energy_above_hull_meV_per_atom": 84, "magnetic_order": "antiferromagnetic"}, "notes_on_the_results": {"notes": ["Elastic constants, with the atoms free and no field: C₁₁ = 207, C₁₂ = 106, C₁₃ = 66.7, C₂₂ = 212, C₂₃ = 69.6, C₃₃ = 124, C₄₄ = 43.5, C₅₅ = 42.0 and C₆₆ = 57.7 GPa, among others.", "The longitudinal e is largest in size along (x, y, z) = (0.95, 0.29, 0.07), at +0.21 C/m². Of that, +0.48 comes from the electrons with the atoms held, and −0.27 from the atoms' shifts, to which the vibration at 500 cm⁻¹ (93% O, by kinetic energy) gives −0.29.", "A plate's most nearly longitudinal thickness vibration has a coupling k² of up to 0.1%, with the plate's normal along (x, y, z) = (−0.50, 0.17, 0.85). Along it, the static permittivity with the cell held is 14.7, and the stiffness against stretching is 135 GPa. A shear thickness vibration's k² is up to 1.1%, with the normal along (x, y, z) = (0.63, 0.44, 0.64). Its motion is along (x, y, z) = (−0.56, 0.73, 0.38), with an e of 0.27 C/m² in size and a stiffness at zero field of 48.4 GPa. The static permittivity along that normal is 16.3.", "In a film that its substrate holds in the plane, the transverse coefficient e₃₁,f, which is the charge on its faces for a stretch in the plane, is up to 0.59 C/m² in size, with the film's normal along (x, y, z) = (0.96, 0.24, 0.16). With that normal, e₃₁,f is −0.59 C/m² for a stretch along (x, y, z) = (−0.29, 0.84, 0.46), against −0.09 for one across that. Of the −0.59, −0.11 comes from the electrons with the atoms held, and −0.48 from the atoms' shifts. The harvesting figure e₃₁,f²/ε is up to 1.9 GPa, with the normal along (x, y, z) = (0.95, 0.23, 0.19), where e₃₁,f is 0.58 C/m² in size and the film's relative permittivity is 20.7.", "In size, the largest longitudinal d is 2.5 pC/N, along (x, y, z) = (−1.00, 0.00, 0.03). The largest voltage coefficient g of a plate with electrodes on its faces, which is d over the free crystal's permittivity, both along its normal, is 13.7 mV m/N, along (x, y, z) = (−0.30, −0.04, 0.95). The largest shear coefficient of any cut is 9.0 pC/N in size, with the field along (x, y, z) = (0.57, −0.56, 0.60), and the shear in the plane normal to the field. The hydrostatic coefficient, which is the polarisation that an equal pressure on all sides gives, is 1.4 pC/N in size.", "For comparison, the crystal was relaxed again and calculated wholly in PBEsol, with a U of 3.32 eV on Co and 3.5 eV on Rh. Its volume there is 1.2% smaller. Its gap on the k-mesh is then 0.32 eV. That gives a largest longitudinal e of 0.48 C/m² and d of 5.4 pC/N. That relaxation, and any run in PBEsol with phonons or Berry phases, count in this record's times, but not in its values.", "The remaining notes are on the crystal's structure and ground state.", "The crystal's relaxation began in space group P312 with 9 atoms in the primitive cell, and didn't keep that symmetry.", "The crystal has moments on Rh, which has no U, and in our tests on such compounds the gap in r²SCAN+U was typically a third of HSE06's.", "The ground state leaves out spin–orbit coupling, which is strong on Rh, and can change or remove the moments, and with them the order and any gap."]}, "run_times": {"this_property": ["r²SCAN+U finite-difference Γ-point phonons with their ground state (18 atoms, 200 k-points, spin-polarised): 2.0 h on 16 vCPUs (Intel Xeon).", "r²SCAN+U single point with Berry-phase polarisation, 68 runs (18 atoms, spin-polarised): from 25 s (200 k-points) to 5.6 min (324 k-points) on 16 vCPUs, summing to 1.9 h.", "HSE06 single point (18 atoms, 45 k-points, spin-polarised): 8.1 min on 16 vCPUs (Intel Xeon).", "HSE06 DFPT permittivity and Born charges with their ground state (18 atoms, 45 k-points, further k-points of its own for the field's response, spin-polarised): 17 min on 32 vCPUs (Intel Xeon).", "PBEsol+U single point, 14 runs (18 atoms, spin-polarised): from 13 s (24 k-points, light settings) to 60 s (45 k-points) on 4 vCPUs (Intel Xeon), summing to 6.8 min.", "PBEsol+U single point (18 atoms, 192 k-points, spin-polarised): 12 s on 16 vCPUs (AMD EPYC).", "PBEsol+U search for the lowest filling of the orbitals, 2 runs (18 atoms, 12 k-points, spin-polarised, light settings): 13 to 84 s each on 4 vCPUs (Intel Xeon).", "PBEsol+U relaxation, 2 runs (18 atoms, spin-polarised): 19 s (96 k-points, 8 steps) and 42 s (200 k-points, 2 steps) on 16 vCPUs.", "PBEsol+U single point with band energies, 2 runs (18 atoms, 200 k-points, spin-polarised): 46 s (bands at 31 k-points) and 98 s (bands at 347 k-points) on 16 vCPUs (Intel Xeon).", "PBEsol+U DFPT Γ-point phonons, permittivity and Born charges with their ground state (18 atoms, 200 k-points, further k-points of its own for the field's response, spin-polarised): 17 min on 16 vCPUs (Intel Xeon).", "PBEsol+U single point with Berry-phase polarisation, 13 runs (18 atoms, 441 k-points, spin-polarised): 33 s to 2.9 min each on 16 vCPUs, summing to 20 min.", "Together these used 85 vCPU-hours."]}}